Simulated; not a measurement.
{"formula": "Ag2GaGeS4", "space_group": "I-4", "property": "band gap", "method": {"name": "HSE06, without phonons or spin–orbit coupling", "program": "dft", "known_error": "In our tests HSE06 left no gap in two magnets that are measured to have one of about 1 eV or more."}, "notes": ["The calculation keeps the crystal's symmetry, so it could miss a gap that needs orbitals or charges to order, or atoms to pair."], "caution": "The crystal's structure or ground state is in some doubt; see the notes after the results.", "values": {"band_gap_eV": 0.0, "sizes_of_the_largest_moments_within_atomic_spheres_μB": {"Ge": 0.16, "S": 0.12}}, "structure": {"cell": {"a": 5.771, "c": 10.85}, "sites": [["Ag", "2a", 0, 0, 0], ["Ag", "2c", 0, 0.5, 0.25], ["Ga", "2b", 0, 0, 0.5], ["Ge", "2d", 0, 0.5, 0.75], ["S", "8g", 0.221, 0.2397, 0.6209]], "relaxed_in": "r²SCAN", "starting_structure": "a calculated one from the Alexandria database"}, "ground_state": {"method": "r²SCAN", "program": "dft", "energy_above_hull_meV_per_atom": 112, "band_gap_eV": 0.0, "magnetic_order": "ferromagnetic", "kind_of_order_is_decided_in_this_method": false}, "notes_on_the_results": {"notes": ["The valence and conduction bands overlap, by at least 0.29 eV.", "It isn't counted as a half-metal in HSE06: the majority spin has a gap of 1.60 eV, but the Fermi level lies at or beyond its lower edge.", "The remaining notes are on the crystal's structure and ground state.", "The magnetic order is undecided, since the lowest states are too close to rank with confidence. DFT often gives a metal weak moments that the real one lacks, so this one's may not be real."]}, "run_times": {"this_property": ["HSE06 single point with band energies (8 atoms, 75 k-points, bands at 6 k-points, spin-polarised): 32 s on 16 vCPUs (AMD EPYC).", "PBEsol+U single point (8 atoms, 16 k-points, spin-polarised): 5 s on 4 vCPUs (Intel Xeon).", "HSE06 single point (8 atoms, 75 k-points, spin-polarised): 22 s on 16 vCPUs (AMD EPYC).", "Together these used 15 vCPU-minutes."]}}